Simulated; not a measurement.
{"formula": "C12H11Br2NO4", "space_group": "P-1", "property": "Bader charges", "method": {"name": "r²SCAN+rVV10, with Bader's analysis of the density", "program": "our DFT code", "known_error": "In our tests on over 100 crystals, our DFT code's and VASP's mean charges of an element differed by 0.01 e in the median, and by about 0.3 e at most, in perchlorates, where our DFT code's match a calculation with all the electrons."}, "notes": ["Sites are numbered by element in the order of the structure's list, and are given only where an element's atoms differ by 0.05 e or more.", "A Bader charge is not an oxidation state: in a salt it's usually smaller, and in an alloy it also counts how the atoms share the space.", "Our own script averages the atoms' charges, and gives any maximum of the density on a bond between two like atoms of a non-metal or metalloid to those atoms.", "The remaining notes are on the crystal's structure and ground state.", "In a crystal of molecules, the gap in r²SCAN+rVV10 was typically 35 to 45% narrower than by G₀W₀ in our tests."], "values": {"mean_charges_e": {"C": 0.44, "H": 0.09, "O": -1.2, "N": -1.26, "Br": -0.05}, "charges_of_unlike_sites_e": {"C1": -0.04, "C2": 1.46, "C3": -0.1, "C4": 0.03, "C5": 0.06, "C6": 0.0, "C7": 1.66, "C8": -0.08, "C9": 0.44, "C10": 0.39, "C11": -0.03, "C12": 1.43, "H1": 0.05, "H2": 0.08, "H3": 0.08, "H4": 0.06, "H5": 0.15, "H6": 0.15, "H7": 0.05, "H8": 0.1, "H9": 0.06, "H10": 0.1, "H11": 0.05, "O1": -1.21, "O2": -1.22, "O3": -1.14, "O4": -1.23}, "mean_basin_volumes_Å3": {"C": 8.8, "H": 6.2, "O": 16.7, "N": 10.2, "Br": 34.7}}, "structure": {"cell": {"a": 7.294, "b": 8.749, "c": 10.775, "alpha": 79.33, "beta": 76.13, "gamma": 82.75}, "sites": [["C", "2i", 0.021, 0.355, 0.167], ["C", "2i", 0.1783, 0.5822, 0.8358], ["C", "2i", 0.1907, 0.1665, 0.6574], ["C", "2i", 0.1991, 0.1141, 0.7855], ["C", "2i", 0.2165, 0.0657, 0.5682], ["C", "2i", 0.235, 0.9542, 0.8264], ["C", "2i", 0.2432, 0.8957, 0.9643], ["C", "2i", 0.2545, 0.9081, 0.6102], ["C", "2i", 0.2642, 0.849, 0.7382], ["C", "2i", 0.2958, 0.958, 0.1546], ["C", "2i", 0.4138, 0.522, 0.2429], ["C", "2i", 0.4859, 0.3539, 0.2547], ["H", "2i", 0.0352, 0.3016, 0.2645], ["H", "2i", 0.0674, 0.267, 0.1036], ["H", "2i", 0.1111, 0.4505, 0.1306], ["H", "2i", 0.1662, 0.9104, 0.2137], ["H", "2i", 0.1781, 0.196, 0.8528], ["H", "2i", 0.2134, 0.1098, 0.468], ["H", "2i", 0.2667, 0.5283, 0.2963], ["H", "2i", 0.3229, 0.0613, 0.1876], ["H", "2i", 0.4142, 0.8689, 0.1566], ["H", "2i", 0.4199, 0.5724, 0.1416], ["H", "2i", 0.4998, 0.5898, 0.2787], ["O", "2i", 0.2217, 0.7627, 0.0184], ["O", "2i", 0.2223, 0.4511, 0.8852], ["O", "2i", 0.2766, 0.0085, 0.0226], ["O", "2i", 0.3804, 0.249, 0.292], ["N", "2i", 0.3177, 0.6869, 0.7732], ["Br", "2i", 0.1456, 0.3821, 0.5982], ["Br", "2i", 0.297, 0.7718, 0.487]], "relaxed_in": "r²SCAN+rVV10", "starting_structure": "a measured one from the Crystallography Open Database"}, "ground_state": {"method": "r²SCAN+rVV10", "program": "our DFT code", "energy_above_hull_meV_per_atom": 272, "magnetic_order": "none"}, "notes_on_the_results": {"notes": ["The basins leave out 2% of the cell, where the density is under 0.001 electrons per bohr³.", "The remaining notes are on the crystal's structure and ground state.", "Its volume ends 6% smaller than in the measured structure from which it began. The calculation leaves out thermal and zero-point expansion."]}, "run_times": {"this_property": ["Our DFT code, r²SCAN+rVV10 single point with Bader charges (60 atoms, 60 k-points): 47 s on 16 vCPUs (Intel Xeon)."]}}